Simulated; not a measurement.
{"formula": "Au4InBiSb2", "space_group": "I4/mmm", "property": "plasma frequency and Fermi velocity", "method": {"name": "r²SCAN", "program": "The DFT code and BoltzTraP2 26.3.1", "known_error": "In our tests on 28 metals, its plasma frequencies missed the measured ones by 13% in the median and were mostly too high, most of all in the magnets Fe and FeSn, at 1.7 and 2.6 times the measured."}, "notes": ["BoltzTraP2 interpolated the bands from 1881 irreducible k-points. The sums over the Fermi surface are at 300 K, without spin–orbit coupling. The plasma frequency is Drude's, unscreened. All electrons are taken to have one mean free path λ, which isn't calculated. Correlations that make electrons heavier are left out."], "structure": {"cell": {"a": 5.745, "c": 11.462}, "sites": [["Au", "4c", 0, 0.5, 0], ["Au", "4e", 0, 0, 0.2424], ["In", "2a", 0, 0, 0], ["Bi", "2b", 0, 0, 0.5], ["Sb", "4d", 0, 0.5, 0.25]], "relaxed_in": "r²SCAN", "starting_structure": "a calculated one from the Alexandria database"}, "values": {"plasma_frequency_eV": 7.95, "rms_fermi_velocity_1e5_m_per_s": 11.8, "resistivity_times_mean_free_path_1e-16_ohm_m2": 9.58, "lowest_plasma_frequency_eV": 7.52, "highest_plasma_frequency_eV": 8.16, "resistivity_times_mean_free_path_along_best_axis_1e-16_ohm_m2": 9.12, "resistivity_times_mean_free_path_along_worst_axis_1e-16_ohm_m2": 10.6}, "ground_state": {"method": "r²SCAN", "program": "dft", "energy_above_hull_meV_per_atom": 39, "magnetic_order": "none"}, "notes_on_the_results": {"notes": ["The plasma frequency is 8.16 eV in the ab plane and 7.52 along c, with a root mean square of 7.95. On their own k-mesh, these sums have 0.41 states per eV and atom at the Fermi level.", "The resistivity times λ is 9.12 × 10⁻¹⁶ Ω m² in the ab plane and 10.6 along c, with a harmonic mean of 9.58."]}, "run_times": {"this_property": ["r²SCAN single point with band energies, 2 runs (8 atoms, 245 k-points): 17 s (bands at 46 k-points) and 25 s (bands at 105 k-points) on 4 vCPUs (AMD EPYC).", "r²SCAN single point with band energies, 8 runs (8 atoms, 245 k-points): from 19 s (bands at 278 k-points) to 26 s (bands at 320 k-points) on 16 vCPUs (AMD EPYC), summing to 3.0 min.", "BoltzTraP2, band interpolation and Boltzmann transport, 5 runs (8 atoms, 7 bands): from 12 s (105 irreducible k-points) to 33 s (1,881 irreducible k-points) on 4 vCPUs (AMD EPYC), summing to 90 s.", "Together these used 57 vCPU-minutes."]}}